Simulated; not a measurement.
{"formula": "FrEuCl3", "space_group": "P4/mbm", "property": "refractive index and optical absorption", "method": {"name": "r²SCAN+rVV10 by independent particles, moved to HSE06's gap, without excitons, local fields, phonons or spin–orbit coupling", "program": "dft", "known_error": "We have no test on magnets, and in our tests on 54 other crystals with direct gaps over 1.2 eV, it missed the refractive index measured below the gap by 3% on average."}, "notes": ["The onsets share the error of HSE06's gap. In our tests on three rock-salt chalcogenides of divalent europium, HSE06's gap was 1 to 1.5 eV narrower than the measured one, and we have no test on its other compounds.", "The remaining notes are on the crystal's structure and ground state.", "Nearly all the compounds of Fr from which the hull is built are copies of like elements' compounds, so a missing competing phase is likelier than usual.", "r²SCAN can make the volume of a compound of divalent Eu 5% too small.", "r²SCAN puts europium's filled 4f states too high, so the real gap may be much wider than r²SCAN's.", "With spin–orbit coupling a gap in r²SCAN+rVV10 is usually too narrow, so it needn't be nearer the real one than the gap without.", "r²SCAN+rVV10 can choose the wrong magnetic order, or give one to a crystal that really has none."], "caution": "Some of these results are doubtful; see the notes after them.", "values": {"refractive_index_at_long_wavelengths": 1.68, "electronic_permittivity": 2.83, "refractive_index_at_589_nm": 1.72, "birefringence_at_long_wavelengths": 0.004, "birefringence_at_589_nm": 0.006, "abbe_number": 21, "onset_of_direct_absorption_at_1_per_μm_eV": 3.24, "onset_above_band_gap_eV": 0.33, "onset_of_direct_absorption_at_10_per_μm_eV": 4.39, "direct_absorption_at_589_nm_per_μm": 0, "efficiency_of_an_ideal_solar_cell_0.5_μm_thick_by_direct_absorption_percent": 2.6}, "structure": {"cell": {"a": 7.832, "c": 5.655}, "sites": [["Fr", "2c", 0, 0.5, 0.5], ["Eu", "2a", 0, 0, 0], ["Cl", "2b", 0, 0, 0.5], ["Cl", "4g", 0.2066, 0.7066, 0]], "relaxed_in": "r²SCAN+rVV10", "starting_structure": "a guess, made by putting other elements into another crystal's structure, with its cell estimated from like compounds, by learned potentials and a fit to DFT's volumes"}, "ground_state": {"method": "r²SCAN+rVV10", "program": "dft", "energy_above_hull_meV_per_atom": 0, "magnetic_order": "ferromagnetic"}, "notes_on_the_results": {"notes": ["Every transition is moved up by 1.96 eV, which makes the least direct gap 2.91 eV, as in HSE06. That is also its band gap.", "The transition across r²SCAN+rVV10's least direct gap, at Γ, is weak: its Kane energy 2|p|²/m is 0.04 eV, as a mean over polarisations. That is summed over the 3 transitions within about 0.03 eV of the lowest. No transition at that point up to 3.0 eV higher has a mean Kane energy of 1 eV.", "Direct absorption that is under 1 per μm, but can still matter in a thick piece, begins at the least direct gap of 2.91 eV.", "The polarisations' onsets lie close together: their spread, from where one reaches 1 per μm to where all do, is 0.04 eV.", "Up to 10 eV, the mean ε₂, smoothed by 0.1 eV, has peaks of 0.79 at 3.7 eV, 0.77 at 4.5 eV and 3.9 at 9.6 eV.", "Sunlight (AM1.5G) offers 2.4 mA/cm² above the band gap of 2.91 eV, of which a film 500 nm thick on a mirror, with no reflection at its front, absorbs 1.1. With only the radiative loss of a perfect absorber with that gap, a film's efficiency would be 2.6%. That is as uncertain as the absorption near the edge.", "The shift exceeds the gap that it corrects, so the strength of the absorption near the edge is uncertain. Where that absorption is strong, the index is uncertain too, even at long wavelengths. In a magnet one shift for all transitions is crude, and those within an ion's own shell, which colour many such crystals, are missing. r²SCAN+rVV10 misplaces the f levels of Eu, so the transitions from or to them are unreliable.", "Spin–orbit coupling, which is left out, narrows the band gap by an estimated 0.30 eV, and may move the onsets by as much. The Abbe number would be lower, with the edge so near to blue light. A solar cell's efficiency could be far from this one."]}, "run_times": {"this_property": ["HSE06 single point with band energies (10 atoms, 36 k-points, bands at 5 k-points, spin-polarised): 30 s on 32 vCPUs (Intel Xeon).", "r²SCAN+rVV10 single point with independent-particle optics, 2 runs (10 atoms, 128 k-points, spin-polarised): 3.7 min (1 k-point for the optics, 42 empty bands) and 32 min (84 empty bands, k·p interpolation between the k-points) on 4 vCPUs (Intel Xeon).", "Together these used 2.7 vCPU-hours."]}}